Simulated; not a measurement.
{"formula": "Ca3Pt2Ga4", "space_group": "C2/m", "property": "plasma frequency and Fermi velocity", "method": {"name": "r²SCAN", "program": "The DFT code and BoltzTraP2 26.3.1", "known_error": "In our tests on 28 metals, its plasma frequencies missed the measured ones by 13% in the median and were mostly too high, most of all in the magnets Fe and FeSn, at 1.7 and 2.6 times the measured."}, "notes": ["BoltzTraP2 interpolated the bands from 845 irreducible k-points. The sums over the Fermi surface are at 300 K, without spin–orbit coupling. The plasma frequency is Drude's, unscreened. All electrons are taken to have one mean free path λ, which isn't calculated. Correlations that make electrons heavier are left out."], "values": {"plasma_frequency_eV": 4.05, "rms_fermi_velocity_1e5_m_per_s": 5.13, "resistivity_times_mean_free_path_1e-16_ohm_m2": 17.0, "lowest_plasma_frequency_eV": 2.99, "highest_plasma_frequency_eV": 5.14, "resistivity_times_mean_free_path_along_best_axis_1e-16_ohm_m2": 11.2, "resistivity_times_mean_free_path_along_worst_axis_1e-16_ohm_m2": 26.5}, "structure": {"cell": {"a": 10.83, "b": 4.263, "c": 8.869, "beta": 109.95}, "sites": [["Ca", "2a", 0, 0, 0], ["Ca", "4i", 0.378, 0, 0.3106], ["Pt", "4i", 0.3381, 0, 0.6939], ["Ga", "4i", 0.1266, 0, 0.4297], ["Ga", "4i", 0.2736, 0, 0.9376]], "relaxed_in": "r²SCAN", "starting_structure": "a calculated one from the Alexandria database"}, "ground_state": {"method": "r²SCAN", "program": "dft", "energy_above_hull_meV_per_atom": 38, "magnetic_order": "none"}, "notes_on_the_results": {"notes": ["The plasma frequency is 5.14 eV along b, 3.72 at 4° from the normal to the ab plane and 2.99 at 4° from a, with a root mean square of 4.05. On their own k-mesh, these sums have 0.51 states per eV and atom at the Fermi level.", "The resistivity times λ is 11.2 × 10⁻¹⁶ Ω m² along b, 20.4 normal to the ab plane and 26.5 along a, with a harmonic mean of 17.0."]}, "run_times": {"this_property": ["r²SCAN single point with band energies, 5 runs (9 atoms, 240 k-points): from 15 s (bands at 134 k-points) to 24 s (bands at 320 k-points) on 16 vCPUs (AMD EPYC), summing to 1.7 min.", "BoltzTraP2, band interpolation and Boltzmann transport, 3 runs (9 atoms, 6 bands): from 6 s (134 irreducible k-points) to 8 s (845 irreducible k-points) on 4 vCPUs (AMD EPYC), summing to 21 s.", "Together these used 29 vCPU-minutes."]}}